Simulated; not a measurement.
{"formula": "MgZn4Se5", "space_group": "P3m1", "property": "second-order optical susceptibility", "method": {"name": "r²SCAN perturbation theory to third order, for the electrons at low frequency with the ions held", "program": "The DFT code, with our own scripts for the figures over directions", "known_error": "In our tests on 17 crystals with gaps over 1.5 eV in r²SCAN, a main entry was typically 15% from the one measured with infrared light and at worst 3 times it, in NaNO₂, and small entries were far rougher."}, "notes": ["The response has local fields but no excitons, and keeps r²SCAN's own gap, which is about 2.0 eV on its k-mesh, though a mesh can miss the band edges.", "d is half of χ⁽²⁾, in Voigt's notation with x along a and z along c. Symmetry, and Kleinman's at low frequency, gives the entries that aren't listed, and all change sign in the inverted crystal.", "A powder's d is Kurtz and Perry's root mean square over orientations, which ignores phase matching. The largest d is a size, without its sign.", "Miller's ratio is the powder's d over the cube of the mean linear susceptibility.", "The remaining notes are on the crystal's structure and ground state.", "The gap in r²SCAN is typically 20 to 30% too narrow, by our tests."], "structure": {"cell": {"a": 4.038, "c": 33.209}, "sites": [["Mg", "1a", 0, 0, 0], ["Mg", "1a", 0, 0, 0.2048], ["Zn", "1a", 0, 0, 0.4056], ["Zn", "1a", 0, 0, 0.6024], ["Zn", "1a", 0, 0, 0.7991], ["Zn", "1b", "1/3", "2/3", 0.1023], ["Zn", "1b", "1/3", "2/3", 0.3072], ["Zn", "1b", "1/3", "2/3", 0.504], ["Zn", "1b", "1/3", "2/3", 0.7008], ["Zn", "1b", "1/3", "2/3", 0.8974], ["Se", "1a", 0, 0, 0.1271], ["Se", "1a", 0, 0, 0.3315], ["Se", "1a", 0, 0, 0.5283], ["Se", "1a", 0, 0, 0.7251], ["Se", "1a", 0, 0, 0.9222], ["Se", "1b", "1/3", "2/3", 0.0285], ["Se", "1b", "1/3", "2/3", 0.2334], ["Se", "1b", "1/3", "2/3", 0.4299], ["Se", "1b", "1/3", "2/3", 0.6267], ["Se", "1b", "1/3", "2/3", 0.8234]], "relaxed_in": "r²SCAN", "starting_structure": "a calculated one from the Alexandria database"}, "values": {"powder_d_pm_per_V": 8.63, "largest_d_with_pump_and_harmonic_polarised_alike_pm_per_V": 15.8, "light_polarised_for_that_d": "along c", "d_pm_per_V": {"d33": -15.8, "d31": 7.51, "d22": -3.13}, "refractive_indices_for_light_polarised": {"across c": 2.424, "along c": 2.413}, "miller_ratio_pm_per_V": 0.075}, "ground_state": {"method": "r²SCAN", "program": "dft", "energy_above_hull_meV_per_atom": 14, "magnetic_order": "none"}, "run_times": {"this_property": ["r²SCAN DFPT Raman tensors and χ⁽²⁾ with their ground state (20 atoms, 36 k-points, 242-point k-mesh for the density and further k-points of its own for the field's response): 15 min on 16 vCPUs (AMD EPYC)."]}}